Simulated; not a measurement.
{"formula": "Pb2CdO2Cl2", "space_group": "C2/m", "property": "Seebeck coefficient against doping and temperature", "of": {"carriers": "holes"}, "method": {"name": "Boltzmann equation at a constant relaxation time, on r²SCAN's bands with spin–orbit coupling and without rVV10", "program": "The DFT code and BoltzTraP2 26.3.1", "known_error": "In our only tests with gaps over 1 eV in r²SCAN, on three oxides and TiCoSb, whose gaps reach 2.2 eV, it fell short of all 14 measured coefficients, typically by a third."}, "notes": ["BoltzTraP2 interpolated the bands from 286 k-points that symmetry leaves distinct, and misses further points near the edges by about 1 meV.", "Each mass is that of one parabolic band with as many holes and the same conductivity or Seebeck coefficient.", "The values without an axis are for grains of all orientations side by side. In so low a symmetry the axes are the conductivity's principal ones, which are found anew at each doping and temperature.", "While one sign of carrier conducts, the coefficient depends on how the relaxation time changes with energy, and not on its length. The second set of values has scattering in proportion to the density of states, which in doped crystals missed measurements by more, nearly always falling short, and sometimes had the wrong sign.", "Doping only moves the Fermi level in the static crystal's bands, which is crude at 10²¹ per cm³. Phonon drag and polarons are left out, and whether the crystal can be so doped or so heated isn't calculated.", "The remaining notes are on the crystal's structure and ground state.", "The gap in r²SCAN+rVV10 is typically 20 to 30% too narrow, by our tests.", "With spin–orbit coupling a gap in r²SCAN+rVV10 is usually too narrow, so it needn't be nearer the real one than the gap without."], "caution": "Some of these results are doubtful; see the notes after them.", "values": {"net_doping_per_cm3": [1e+18, 1e+19, 1e+20, 1e+21], "seebeck_coefficient_microvolt_per_K": {"300 K": [544, 348, 168, 71], "600 K": [661, 464, 273, 122], "900 K": [728, 529, 334, 158]}, "seebeck_coefficient_with_scattering_by_density_of_states_microvolt_per_K": {"300 K": [479, 283, 106, 4], "600 K": [575, 378, 186, 47], "900 K": [643, 445, 251, 92]}, "seebeck_coefficient_by_axis_microvolt_per_K": {"best conducting": {"300 K": [545, 348, 169, 73], "600 K": [667, 469, 279, 133], "900 K": [740, 542, 347, 173]}, "second": {"300 K": [538, 342, 163, 82], "600 K": [663, 466, 277, 118], "900 K": [721, 523, 327, 139]}, "third": {"300 K": [551, 355, 172, 43], "600 K": [648, 450, 255, 103], "900 K": [712, 514, 319, 153]}}, "conductivity_over_relaxation_time_1e18_per_ohm_m_s": {"300 K": [0.018, 0.18, 1.7, 12], "600 K": [0.014, 0.14, 1.3, 10], "900 K": [0.011, 0.11, 1.1, 9.3]}, "conductivity_over_relaxation_time_by_axis_1e18_per_ohm_m_s": {"best conducting": {"300 K": [0.023, 0.23, 2.2, 15], "600 K": [0.018, 0.18, 1.8, 14], "900 K": [0.015, 0.15, 1.5, 13]}, "second": {"300 K": [0.018, 0.18, 1.7, 13], "600 K": [0.014, 0.14, 1.3, 11], "900 K": [0.011, 0.11, 1.1, 9.1]}, "third": {"300 K": [0.013, 0.13, 1.2, 6.6], "600 K": [0.01, 0.1, 0.95, 6.0], "900 K": [0.0075, 0.075, 0.72, 5.5]}}, "fermi_level_below_the_valence_band_top_eV": {"300 K": [-0.1, -0.04, 0.04, 0.17], "600 K": [-0.27, -0.15, -0.02, 0.15], "900 K": [-0.46, -0.28, -0.1, 0.11]}, "conductivity_mass_in_electron_masses": {"300 K": [1.6, 1.6, 1.7, 2.4], "600 K": [2.0, 2.0, 2.1, 2.7], "900 K": [2.5, 2.5, 2.6, 3.0]}, "seebeck_mass_in_electron_masses": {"300 K": [1.5, 1.5, 1.6, 2.4], "600 K": [1.8, 1.8, 1.9, 2.3], "900 K": [2.0, 2.0, 2.1, 2.2]}, "highest_power_factor_over_relaxation_time_1e10_W_per_m_K2_s": {"300 K": 5.8, "600 K": 16, "900 K": 23}, "doping_at_that_power_factor_per_cm3": {"300 K": 1e+21, "600 K": 8e+20, "900 K": 9e+20}, "seebeck_coefficient_at_that_power_factor_microvolt_per_K": {"300 K": 71, "600 K": 134, "900 K": 163}, "with_a_coefficient_of_at_least_100_microvolt_per_K": {"highest_power_factor_over_relaxation_time_1e10_W_per_m_K2_s": {"300 K": 5.2}, "doping_at_that_power_factor_per_cm3": {"300 K": 3e+20}, "seebeck_coefficient_at_that_power_factor_microvolt_per_K": {"300 K": 101}}, "gap_of_these_bands_eV": 2.62}, "structure": {"cell": {"a": 12.288, "b": 3.807, "c": 7.677, "beta": 123.52}, "sites": [["Pb", "4i", 0.183, 0, 0.7587], ["Cd", "2a", 0, 0, 0], ["O", "4i", 0.1947, 0, 0.0688], ["Cl", "4i", 0.432, 0, 0.7014]], "relaxed_in": "r²SCAN+rVV10", "starting_structure": "a calculated one from the Materials Project"}, "ground_state": {"method": "r²SCAN+rVV10", "program": "dft", "energy_above_hull_meV_per_atom": 0, "magnetic_order": "none"}, "notes_on_the_results": {"notes": ["The bands have a gap of 2.62 eV, against a gap of 2.77 eV without spin–orbit coupling.", "Within 0.3 eV of their top, the valence bands have maxima at the zone-boundary point k = (1, 0, 0) (one valley). Here k is in the reciprocal axes of the conventional cell. Valleys with a barrier of under 15 meV between them count as one.", "The highest power factor is sought among the dopings of 10¹⁷ to 10²¹ per cm³ that give the coefficient the carriers' own sign, and leave the Fermi level within 0.5 eV of the gap. At 300 K it is still rising at one of those limits. At 300 K its coefficient is under 100 μV/K in size, so the carriers' own conduction of heat would leave a poor thermoelectric."]}, "run_times": {"this_property": ["r²SCAN single point, 2 runs (7 atoms): 7 s (60 k-points) and 13 s (240 k-points) on 4 vCPUs (AMD EPYC).", "r²SCAN single point with band energies, 2 runs (7 atoms, 60 k-points): 7 s (bands at 18 k-points) and 14 s (bands at 112 k-points) on 4 vCPUs (AMD EPYC).", "r²SCAN+SOC single point with band energies, 3 runs (7 atoms, 60 k-points): from 11 s (bands at 72 k-points) to 17 s (bands at 144 k-points) on 16 vCPUs (AMD EPYC), summing to 41 s.", "BoltzTraP2, band interpolation and Boltzmann transport (7 atoms, 5 bands, 286 irreducible k-points): 8 s on 4 vCPUs (AMD EPYC).", "BoltzTraP2, band interpolation and search for valleys (7 atoms, 5 bands, 286 irreducible k-points): 5 s on 4 vCPUs (AMD EPYC).", "Together these used 15 vCPU-minutes."]}}